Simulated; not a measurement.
{"property": "adsorption energy", "adsorbate": "imidazole", "adsorbate_name": "imidazole", "adsorbate_formula": "C3H4N2", "surface": "TiN(111), with a full layer of O in the places of the next N, and H on one O in three", "series": ["Adsorption of aromatic rings on TiN(111), with a full layer of O in the places of the next N, and H on one O in three, changing the ring", "Adsorption of imidazole on the metals, nitrides and oxides that meet in selective deposition, changing the surface", "Adsorption of imidazole on TiN(111), changing how the surface is ended"], "definition": "The energy of the slab with one adsorbate, less those of the relaxed clean slab and the free adsorbate, so that a negative one means binding. It has no zero-point, thermal or spin–orbit term.", "method": "Plane-wave PAW DFT, with a dipole correction and Gaussian smearing of 0.2 eV, extrapolated to none. r²SCAN+rVV10 relaxed the slabs at a cutoff of 570 eV with a shifted 2×2 mesh, and their energies are single points with a shifted 3×3 mesh. rev-vdW-DF2 and vdW-DF2 each relaxed the lowest structure and its references again, with no search of its own (so a looser form may be lower in it) and with the slab scaled to its own lattice, at 510 eV (570 for vdW-DF2). The free adsorbate is in a box, at Γ with 0.01 eV of smearing, relaxed from a conformer that the learned potential OrbMol chose. The DFT code's cutoffs are the middle of a smooth edge, and its single points have its search for lower electronic states. The slab's runs have no spin.", "slab": "The slab was cut from the bulk crystal, with 7 atomic layers, of which 4 are Ti. The lowest 3 are held at the bulk's places. A held layer of O covers its back. Its cell has 48 Ti, 36 N, 24 O and 4 H, and one adsorbate on one side, which is 1.08 per nm².", "search": "The learned potential PET-MAD with D3 and another learned potential proposed poses from 240 starts and 48 further moves. DFT took a few steps in 10 trials, and went on to relax 4. The search was for the whole molecule, and didn't look for its reactions, whose products may lie much lower. Starts were put in contact, so a barrier may lie between the gas and a structure here.", "known_errors": "This sort of face wasn't checked against measurements. On others r²SCAN+rVV10 mostly bound small adsorbates too strongly, with mean errors of 23% for atoms, radicals and CO on bare metals, 31% for other molecules there and 41% on bare conducting compounds. Against the RPA on its own structures, on Cu, Ru, Mo and TiN, r²SCAN+rVV10 bound molecules more strongly by 0.42 eV on average (44%, in 38 cases), and atoms and radicals by 0.45 eV (12%, in 17). rev-vdW-DF2 did so by 21% and 13%. In 70 random cases, two searches that were at least as thorough as this one differed by over 0.05 eV in five (by up to 1.2 eV, or about 50%), and in a sixth only one of them found a minimum with the molecule whole. So a lower structure is missed in a few per cent or more. In 25 cases, 1.3 to 2 times the area moved the energy by 0.02 eV on average (1%), and 0.19 at most. On ten metallic faces two more held layers moved CO's and O's energies by 0.06 eV on average (2%), and by 0.13 at most.", "notes": ["The full, ordered layer is an idealised ending."], "adsorption_energy_eV": {"r²SCAN+rVV10": -0.8, "rev-vdW-DF2": -0.76, "vdW-DF2": -0.69}, "agreement": "The 3 functionals agree on the sign. They span 0.11 eV, or 14% of r²SCAN+rVV10's value.", "log10_of_the_desorption_rate_per_s": {"about": "Only an estimate, which takes the binding energy for the barrier. Its prefactor of 1e16 per second is assumed, and could be off by two or three powers of ten. Each 0.1 eV of error in the energy is about another, and r²SCAN+rVV10 mostly binds too strongly, so the true rate is probably higher, and may lie outside the range. A reaction may come first.", "150 °C": {"r²SCAN+rVV10": 6, "range_over_the_functionals": [6, 8]}, "300 °C": {"r²SCAN+rVV10": 9, "range_over_the_functionals": [9, 10]}}, "in_r²SCAN+rVV10": {"geometry": {"about": "A bond here is a distance within 0.4 Å of the sum of two covalent radii, or 0.3 Å with H.", "binding": "No atom of it is within bonding distance of the surface. It accepts 1 hydrogen bond.", "hydrogen_bonds_ang": [{"surface O–H···N": 1.6}], "height_of_its_lowest_N_over_the_outermost_O_ang": 2.4, "its_most_changed_bonds_free_and_adsorbed_ang": {"C–N": [[1.361, 1.35], [1.311, 1.316], [1.374, 1.377], [1.372, 1.373]]}, "largest_move_in_the_slab_but_for_H_ang": {"Ti": 0.03}, "shortest_distance_to_its_periodic_images_ang": 6.29}, "parts_of_the_energy_eV": {"straining_the_slab": 0.14, "straining_the_adsorbate": 0.02, "between_its_periodic_images_without_the_slab": -0.01, "joining_the_two_in_those_shapes": -0.95}, "rVV10's_term_within_the_whole_eV": -0.29, "bader_charges_e": {"net_on_the_adsorbate's_atoms": 0.08, "at_its_closest_bonds_before_and_after": {"surface H (which had bonds to 1 O)": [0.61, 0.64], "adsorbate N (which had bonds to 2 C)": [-1.19, -1.24]}}, "dipole_of_the_free_adsorbate_debye": 3.76, "work_function_clean_and_covered_eV": [3.53, 2.74], "d_band_centre_of_the_clean_site_from_the_fermi_level_eV": {"Ti": 0.76}, "other_relaxed_structures": [{"binding": "No atom of it is within bonding distance of the surface. It donates 1 hydrogen bond and accepts 1 hydrogen bond.", "energy_from_the_same_zero_eV": -0.65}], "structure": {"about": "In Å, from the slab's nearest atom, with z along the outward normal.", "cell_ang": [[10.347, 0.0, 0.0], [-5.174, 8.961, 0.0], [0.0, 0.0, 31.0]], "adsorbate": ["C -1.86 0.36 1.82", "C -2.77 -0.50 2.37", "N -2.22 -1.75 2.22", "C -1.03 -1.62 1.59", "N -0.78 -0.35 1.35", "H -1.92 1.43 1.71", "H -3.72 -0.35 2.85", "H -2.65 -2.62 2.48", "H -0.42 -2.44 1.27"], "nearest_atoms_of_the_slab": ["H 0.00 0.00 0.00", "O 0.22 -2.91 -1.07", "O 0.22 0.08 -1.00", "O -2.36 1.57 -1.08", "O -2.36 -1.42 -1.09", "H -2.39 -4.47 -0.02", "H -4.91 0.07 -0.01", "Ti -1.46 -2.84 -2.11", "O -2.36 -4.41 -0.97", "Ti -1.56 0.08 -2.12", "H -2.36 4.56 -0.01", "Ti 1.12 -1.46 -2.09", "O 0.22 3.06 -1.08"]}}, "as_the_other_functionals_relaxed_it": {"rev-vdW-DF2": {"lattice_longer_by_percent": 0.1, "distance_from_its_N_to_Ti_ang": 3.63}, "vdW-DF2": {"lattice_longer_by_percent": 2.5, "distance_from_its_N_to_Ti_ang": 3.74}}, "orbital_levels_from_the_vacuum_eV": {"about": "An empty level within 1.2 eV of the vacuum is left out.", "r²SCAN+rVV10": {"free_adsorbate": {"highest_filled": -5.85}}}, "runs_below": "They are those on the slab with its adsorbate, and any that ran out of memory. The references' had like inputs, and are left out with their warnings. The first steps were stopped after six on purpose, which the DFT code can call a failure.", "run_times": ["relaxations with a learned potential, and not DFT (121 atoms): 50 s on one shared H100.", "search for poses with the learned potential PET-MAD-S 1.6.0 and D3 (121 atoms): 1,707 s on 16 vCPUs (AMD EPYC).", "r²SCAN+rVV10 first steps from several poses in the DFT code, 3 runs (121 atoms): 632 to 1,192 s each on 8 vCPUs (AMD EPYC).", "r²SCAN+rVV10 relaxation, 4 runs (121 atoms): 102 to 871 s each on 8 vCPUs (AMD EPYC).", "run in the DFT code that needed more memory, 2 runs: 444 to 894 s each on 8 vCPUs (AMD EPYC).", "r²SCAN+rVV10 single point (121 atoms): 526 s on 16 vCPUs (AMD EPYC).", "r²SCAN+rVV10 single point, 3 runs (121 atoms): 590 to 734 s each on 8 vCPUs (AMD EPYC).", "rev-vdW-DF2 relaxation (121 atoms): 475 s on 8 vCPUs (AMD EPYC).", "rev-vdW-DF2 single point (121 atoms): 152 s on 8 vCPUs (AMD EPYC).", "vdW-DF2 relaxation (121 atoms): 891 s on 8 vCPUs (AMD EPYC).", "vdW-DF2 single point (121 atoms): 100 s on 16 vCPUs (AMD EPYC)."]}